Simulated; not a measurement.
{"formula": "Ba2NbWN5", "space_group": "Cmc2_1", "property": "Bader charges", "method": {"name": "r²SCAN, with Bader's analysis of the density", "program": "our DFT code", "known_error": "In our tests on over 100 crystals, our DFT code's and VASP's mean charges of an element differed by 0.01 e in the median, and by about 0.3 e at most, in perchlorates, where our DFT code's match a calculation with all the electrons."}, "notes": ["Sites are numbered by element in the order of the structure's list, and are given only where an element's atoms differ by 0.05 e or more.", "A Bader charge is not an oxidation state: in a salt it's usually smaller, and in an alloy it also counts how the atoms share the space.", "Our own script averages the atoms' charges, and gives any maximum of the density on a bond between two like atoms of a non-metal or metalloid to those atoms.", "The values leave out spin–orbit coupling.", "The remaining notes are on the crystal's structure and ground state.", "The gap in r²SCAN is typically 20 to 30% too narrow, by our tests."], "values": {"mean_charges_e": {"Ba": 1.48, "Nb": 2.26, "W": 2.36, "N": -1.52}, "charges_of_unlike_sites_e": {"N1": -1.54, "N2": -1.61, "N3": -1.53, "N4": -1.48, "N5": -1.43}, "mean_basin_volumes_Å3": {"Ba": 23.3, "Nb": 11.4, "W": 12.1, "N": 16.3}}, "structure": {"cell": {"a": 3.374, "b": 15.657, "c": 11.48}, "sites": [["Ba", "4a", 0, 0.1148, 0], ["Ba", "4a", 0, 0.1362, 0.3577], ["Nb", "4a", 0, 0.2155, 0.6429], ["W", "4a", 0, 0.4423, 0.2332], ["N", "4a", 0, 0.0366, 0.6557], ["N", "4a", 0, 0.2919, 0.0411], ["N", "4a", 0, 0.328, 0.2787], ["N", "4a", 0, 0.329, 0.6733], ["N", "4a", 0, 0.498, 0.3684]], "relaxed_in": "r²SCAN", "starting_structure": "a calculated one from the Alexandria database"}, "ground_state": {"method": "r²SCAN", "program": "our DFT code", "energy_above_hull_meV_per_atom": 32, "magnetic_order": "none"}, "run_times": {"this_property": ["Our DFT code, r²SCAN single point with Bader charges (18 atoms, 144 k-points): 50 s on 4 vCPUs (AMD EPYC)."]}}